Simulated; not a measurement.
{"formula": "Hf5Mn4Cu", "space_group": "P4/mmm", "property": "relaxed structure and formation energy", "method": {"name": "r²SCAN", "program": "our DFT code", "known_error": "On magnetic metals in our tests, it missed measured formation enthalpies by 0.08 eV per atom and volumes by 2% on average. Its competing phases and elements may have used any of our builds. Put on one zero, their energies agreed within 0.13 meV per atom in nine of ten, but about one magnetic run in fifty ended in another state."}, "notes": ["A learned potential took the relaxation's first steps, and DFT finished it. No distortion of lower symmetry was looked for, except any that an order of spins or orbitals brings, so the crystal may be unstable against one.", "The values with spin–orbit coupling rest on a further run, with no atom moved and the spins started along c. All the others leave it out. In our tests on six compounds, our DFT code and VASP differed by 0.01 eV per atom on average in the coupling's effect on the formation energy.", "The hull is built from a list of measured and predicted phases of these elements, in the same method. Most of those were relaxed by a learned potential and then loosely by DFT, which in a few left the potential's cell as it was.", "In our tests the cohesive energies of 22 transition metals missed by 0.4 eV per atom on average, and a compound carries its elements' errors in proportion.", "The states at the Fermi level are averaged over about 0.1 eV.", "A label such as Hf1 counts that element's sites, in the structure's order.", "The formation energy is relative to hcp Hf, antiferromagnetic δ-Mn (lower in r²SCAN than its usual form) and fcc Cu.", "Our list of phases has no other structure of this formula, so none was compared.", "r²SCAN can give a metal moments that are too large, or that the real one lacks, and can choose the wrong order.", "r²SCAN's large moments on Mn made several metals' volumes over 5% too large in our tests."], "caution": "Some of these results are doubtful; see the notes after them.", "structure": {"cell": {"a": 3.174, "c": 16.679}, "sites": [["Hf", "1a", 0, 0, 0], ["Hf", "2g", 0, 0, 0.2165], ["Hf", "2g", 0, 0, 0.3987], ["Mn", "2h", 0.5, 0.5, 0.1095], ["Mn", "2h", 0.5, 0.5, 0.3092], ["Cu", "1d", 0.5, 0.5, 0.5]], "relaxed_in": "r²SCAN", "before_relaxation": {"source": "a calculated one from the Alexandria database", "space_group": "P4/mmm", "cell": {"a": 3.173, "c": 15.999}, "sites": [["Hf", "1a", 0, 0, 0], ["Hf", "2g", 0, 0, 0.1987], ["Hf", "2g", 0, 0, 0.3918], ["Mn", "2h", 0.5, 0.5, 0.0983], ["Mn", "2h", 0.5, 0.5, 0.2994], ["Cu", "1d", 0.5, 0.5, 0.5]]}}, "values": {"formation_energy_eV_per_atom": -0.04, "energy_above_hull_meV_per_atom": 121, "cohesive_energy_eV_per_atom": 4.9, "band_gap_eV": 0.0, "states_at_fermi_level_per_eV_per_atom": 0.87, "unenhanced_sommerfeld_coefficient_mJ_per_K2_per_mol_of_atoms": 2.05, "density_g_per_cm3": 11.62, "volume_Å3_per_atom": 16.81, "magnetic_order": "antiferromagnetic", "kind_of_order_is_decided_in_this_method": false, "net_moment_μB_per_formula_unit": 0.0, "formation_energy_with_spin_orbit_eV_per_atom": -0.051, "band_gap_with_spin_orbit_eV": 0.0, "states_at_fermi_level_with_spin_orbit_per_eV_per_atom": 0.85, "dimensions_of_bonding": 3, "is_polar": false, "nearest_neighbours_Å": {"Hf–Mn": 2.69, "Hf–Cu": 2.81}, "neighbours": {"Hf1": "8 Mn at 2.89 Å and 6 Hf (4 at 3.17 and 2 at 3.61 Å)", "Hf2": "8 Mn (4 at 2.73 and 4 at 2.87 Å) and 6 Hf (1 at 3.04, 4 at 3.17 and 1 at 3.61 Å)", "Hf3": "4 Mn at 2.69 Å, 4 Cu at 2.81 Å and 6 Hf (1 at 3.04, 4 at 3.17 and 1 at 3.38 Å)", "Mn1": "8 Hf (4 at 2.87 and 4 at 2.89 Å) and 4 Mn at 3.17 Å", "Mn2": "8 Hf (4 at 2.69 and 4 at 2.73 Å), 4 Mn at 3.17 Å and 1 Cu at 3.18 Å", "Cu": "8 Hf at 2.81 Å, 4 Cu at 3.17 Å and 2 Mn at 3.18 Å"}, "lowest_mixture_of_other_formulas": [{"formula": "HfMn2", "space_group": "P6_3/mmc", "share_of_atoms": 0.6, "formation_energy_eV_per_atom": -0.192, "structure_is_from": "the Materials Project"}, {"formula": "Hf2Cu", "space_group": "I4/mmm", "share_of_atoms": 0.3, "formation_energy_eV_per_atom": -0.153, "structure_is_from": "the Materials Project"}, {"formula": "Hf", "share_of_atoms": 0.1}], "energy_above_that_mixture_meV_per_atom": 121}, "notes_on_the_results": {"notes": ["The magnetic order is undecided, since the lowest states are too close to rank with confidence."]}, "run_times": {"relaxation_and_ground_state": ["The learned potential PET-OMat, first guess at the structure, which DFT may not use (10 atoms): 11 s on 4 vCPUs (AMD EPYC).", "Our DFT code, r²SCAN single point, 3 runs (10 atoms, spin-polarised): from 2.1 min to 2.8 min (both of those: 288 k-points, light settings) on 4 vCPUs, summing to 7.2 min.", "Our DFT code, r²SCAN relaxation, 8 runs (spin-polarised): from 29 s (10 atoms, 288 k-points, 11 steps) to 3.5 min (20 atoms, 120 k-points, 7 steps) on 16 vCPUs, summing to 8.7 min.", "Our DFT code, r²SCAN single point, 14 runs (10 atoms, spin-polarised): from 38 s (432 k-points, light settings) to 3.2 min (512 k-points) on 4 vCPUs (Intel Xeon), summing to 23 min.", "Our DFT code, r²SCAN single point, 24 runs (spin-polarised): from 13 s (20 atoms, 144 k-points, light settings) to 59 s (40 atoms, 108 k-points, light settings) on 16 vCPUs, summing to 11 min.", "Our DFT code, r²SCAN single point with band energies (20 atoms, 256 k-points, bands at 113 k-points, spin-polarised): 75 s on 16 vCPUs (AMD EPYC).", "Our DFT code, r²SCAN single point with density of states (20 atoms, 81 k-points, 648-point k-mesh for the density of states, spin-polarised): 32 s on 16 vCPUs (AMD EPYC).", "Our DFT code, r²SCAN+SOC single point with density of states (20 atoms, 81 k-points, 648-point k-mesh for the density of states): 3.9 min on 16 vCPUs (Intel Xeon).", "Together these used 8.7 vCPU-hours."]}}